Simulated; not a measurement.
{"material": "amorphous Zr₆₅Ni₃₅", "nominal_atomic_percent": {"Ni": 35.0, "Zr": 65.0}, "how_its_cells_were_made": "The learned potential PET-MAD-S 1.6 cooled 6 melts of about 100 atoms (starting temperature 1900 to 2100 K) at 15 to 16 K/ps, with its pressure corrected to DFT's, to 45% of their starting temperature, and then to 300 K in a few ps. VASP, in r²SCAN at one k-point, without spin, then relaxed each glass's atoms and volume at 0 K. So fast a quench leaves more disorder than a real glass has, and the composition may really crystallise or unmix.", "cell": "Number 2 of 6. One cell's values scatter about the glass's.", "atoms_in_the_cell": {"Ni": 35, "Zr": 65}, "structure": {"method": "A learned potential's quench, relaxed in r²SCAN by VASP.", "cubic_cell_side_angstrom": 12.288, "positions_angstrom": {"Ni": [[0.66, 6.59, 10.9], [7.7, 8.99, 6.86], [9.21, 2.06, 3.71], [11.3, 10.55, 10.22], [10.19, 0.18, 9.02], [5.6, 4.39, 10.48], [3.78, 4.38, 4.02], [3.25, 1.68, 6.56], [7.04, 7.75, 1.95], [3.83, 5.62, 1.85], [0.09, 0.49, 10.37], [0.12, 7.67, 5.01], [10.25, 8.22, 3.5], [3.33, 4.09, 9.38], [5.07, 9.01, 4.98], [5.17, 5.06, 7.98], [5.55, 1.05, 6.2], [11.77, 9.86, 6.37], [4.55, 0.38, 9.84], [10.81, 0.06, 2.89], [5.17, 10.24, 10.24], [2.14, 8.76, 3.67], [10.02, 4.02, 0.34], [8.08, 5.77, 11.13], [2.25, 7.32, 1.03], [1.53, 0.97, 0.26], [2.74, 9.58, 9.08], [8.58, 6.25, 3.74], [10.14, 5.43, 7.75], [7.56, 9.41, 9.52], [8.29, 1.75, 9.34], [1.73, 6.55, 6.56], [4.62, 10.33, 0.6], [10.99, 12.22, 6.69], [0.82, 2.57, 6.79]], "Zr": [[2.04, 1.72, 8.88], [4.21, 6.74, 5.76], [11.98, 7.82, 8.3], [10.3, 1.79, 11.11], [6.38, 10.72, 2.32], [8.81, 0.69, 1.37], [3.01, 4.18, 6.72], [8.79, 7.3, 8.83], [1.32, 0.07, 5.74], [11.72, 11.56, 0.47], [0.1, 5.36, 0.82], [3.83, 11.63, 7.58], [7.0, 8.9, 11.94], [2.65, 11.51, 10.99], [0.95, 9.05, 11.05], [12.11, 10.16, 3.92], [9.41, 9.77, 1.69], [0.85, 4.85, 9.01], [6.04, 3.56, 5.68], [11.09, 5.47, 3.47], [3.05, 5.42, 11.58], [8.31, 3.93, 2.22], [2.84, 7.05, 8.8], [2.1, 10.2, 1.55], [6.02, 5.63, 3.54], [9.68, 10.22, 7.93], [1.22, 3.25, 4.26], [12.16, 8.05, 1.72], [7.03, 6.42, 6.53], [0.56, 11.13, 8.38], [9.05, 4.24, 5.47], [4.01, 2.42, 11.36], [9.37, 11.24, 4.72], [8.4, 1.29, 6.76], [3.86, 8.37, 11.5], [2.44, 3.38, 1.66], [10.04, 7.61, 5.9], [7.54, 8.53, 4.2], [6.98, 1.04, 3.82], [6.01, 5.79, 0.47], [10.49, 5.17, 10.38], [1.18, 0.64, 2.77], [5.58, 2.99, 1.73], [10.27, 8.4, 11.17], [5.95, 6.77, 9.81], [9.29, 6.65, 1.13], [11.02, 2.56, 8.23], [6.21, 0.07, 11.76], [1.84, 6.2, 3.67], [12.06, 5.02, 6.24], [3.71, 11.0, 4.2], [11.4, 2.55, 1.84], [5.4, 2.37, 8.54], [7.93, 4.2, 8.53], [6.92, 11.8, 8.76], [7.52, 3.07, 11.47], [11.15, 1.79, 5.06], [0.81, 3.05, 11.36], [6.52, 11.05, 5.85], [8.91, 11.29, 11.04], [2.11, 9.13, 6.28], [5.3, 9.0, 7.93], [4.43, 8.18, 2.47], [3.93, 1.81, 4.15], [3.97, 0.49, 1.4]]}}, "density": {"method": "The volume that VASP's r²SCAN gave after the learned potential's quench.", "known_error": "Against 31 measured amorphous metals it was 3% high on average, and its root-mean-square error in a change was 9%.", "g_per_cm3": 7.14}, "resistivity": {"method": "Calculated by the Kubo–Greenwood formula, in r²SCAN without spin, by our plane-wave PAW DFT code, at 500 eV on a shifted 3×3×3 mesh. The formula's delta function is broadened to a half-width of 0.1 eV at 1/e of its height. The conductivity is averaged over the axes. The structure is VASP's relaxed one, with no thermal motion, so the temperature enters only by the Fermi function. Spin–orbit coupling, localisation beyond the cell, and a real sample's impurities, voids and surfaces are left out.", "known_error": "It narrowly missed our bar on 93 measured amorphous metals with under 40% of Mn, Fe and Co. It was about 10% low on average, and the root-mean-square error of the logarithm was 26% (32% among films), against 53% for one constant. By a split made afterwards, the 71 that are based on transition metals give 21% against 28%, with 83% of clearly different pairs in the right order, where our bar is 85%. All ten that measure over 300 µΩ cm came out at 0.4 to 0.7 of that. Only one of the 93 held nitrogen, and none was a boride or phosphide of an early transition metal.", "cautions": ["Some of these results are doubtful; see the notes after them."], "at_300_k_microohm_cm": 168.0, "at_other_broadenings_microohm_cm": {"0.05 eV": 173.0, "0.2 eV": 164.0, "0.4 eV": 157.0}, "notes_on_the_results": {"cautions": ["In this cell, the program found no broadening at which the conductivity is level at 300 K.", "Among the checked alloys that were calculated at 100 to 200 µΩ cm, one constant did as well as this method (22%), so a small difference from another such alloy may not be real."]}}, "density_of_states": {"method": "Our sums over the same levels, in r²SCAN without spin, by our plane-wave PAW DFT code, each broadened by exp(−x²/s²) with s = 0.15 eV, and counting both spins.", "known_error": "It wasn't checked against measurements. A measured Sommerfeld coefficient is larger than the bare one, by the electrons' coupling to vibrations and spins.", "at_the_fermi_level_per_ev_and_atom": 0.96}, "run_times": ["r²SCAN ground state and Kubo–Greenwood sums in our DFT code (100 atoms): 366 s on 16 vCPUs (AMD EPYC)."]}